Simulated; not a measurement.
{"formula": "TlPt(SO4)2", "space_group": "C2/m", "property": "electric field gradients and quadrupole couplings", "method": {"name": "r²SCAN", "program": "dft", "known_error": "In our tests on 74 crystals, none a known magnet or with a U, 83 quadrupole couplings lay typically 10% from the measured ones, but small ones can be far off, and in four salts with nearly degenerate d orbitals Fe's Mössbauer splittings were mostly 1.6 to 3 times too large."}, "notes": ["The gradients are for atoms at rest. Vzz is the tensor's principal value of largest size. A coupling is the size of eQVzz/h, for the isotope's tabulated quadrupole moment Q (Stone, IAEA, INDC(NDS)-0833, 2021). A site's number counts its element's sites in the structure's order.", "Spin–orbit coupling is left out, which can move the gradients at and beside Tl and Pt. In our tests it moved some heavy elements' by next to nothing, and Bi's in Bi₂Se₃ by over half.", "We haven't compared a gradient at Tl with measurement, so the known error doesn't cover it.", "The gradients are those of the magnetic state, whose order, uneven filling of the orbitals or slight distortion can give a site a gradient or an asymmetry that the structure's symmetry forbids. Where it makes a site's atoms differ, the largest is given. An NQR line leaves out the hyperfine field of that order, which would split it.", "The remaining notes are on the crystal's structure and ground state.", "The magnetic orders were compared without spin–orbit coupling, which is strong on Pt, and can change which is lowest.", "r²SCAN can choose the wrong magnetic order, or give one to a crystal that really has none."], "caution": "The crystal's structure or ground state is in some doubt; see the notes after the results.", "structure": {"cell": {"a": 8.505, "b": 5.124, "c": 8.303, "beta": 92.19}, "sites": [["Tl", "2a", 0, 0, 0], ["Pt", "2c", 0, 0, 0.5], ["S", "4i", 0.3816, 0, 0.6908], ["O", "4i", 0.2709, 0, 0.5536], ["O", "4i", 0.3189, 0, 0.8506], ["O", "8j", 0.0105, 0.2627, 0.3181]], "relaxed_in": "r²SCAN", "starting_structure": "a calculated one from the Alexandria database"}, "values": {"sites": {"Tl": {"Vzz_1e21_V_per_m2": -7.85, "asymmetry": 0.25}, "Pt": {"Vzz_1e21_V_per_m2": null}, "S": {"Vzz_1e21_V_per_m2": -3.64, "asymmetry": 0.38, "isotope": "33S", "quadrupole_coupling_size_MHz": 6.12, "highest_NQR_line_MHz": 3.13}, "O1": {"Vzz_1e21_V_per_m2": 13.8, "asymmetry": 0.29, "Vzz_axis": "towards a neighbouring S", "isotope": "17O", "quadrupole_coupling_size_MHz": 8.57, "highest_NQR_line_MHz": 2.53}, "O2": {"Vzz_1e21_V_per_m2": 12.7, "asymmetry": 0.15, "Vzz_axis": "towards a neighbouring S", "isotope": "17O", "quadrupole_coupling_size_MHz": 7.85, "highest_NQR_line_MHz": 2.34}, "O3": {"Vzz_1e21_V_per_m2": 15.4, "asymmetry": 0.68, "Vzz_axis": "at 17° to its shortest bond (to S)", "isotope": "17O", "quadrupole_coupling_size_MHz": 9.51, "highest_NQR_line_MHz": 2.65}}}, "ground_state": {"method": "r²SCAN", "program": "dft", "energy_above_hull_meV_per_atom": 15, "magnetic_order": "antiferromagnetic"}, "notes_on_the_results": {"notes": ["In 10²¹ V/m², Vzz comes out as −6.63 (asymmetry 0.72) at Pt. That isn't given as a value, since it's what is left of large parts that cancel, on which our codes have disagreed.", "By Löwdin's projections, O1's p orbital along the axis of Vzz holds 1.45 electrons, and the two across it 1.76 each on average; O2's p orbital along the axis of Vzz holds 1.44 electrons, and the two across it 1.75 each on average; O3's p orbital along the axis of Vzz holds 1.41 electrons, and the two across it 1.77 each on average. These counts move charge from anions to cations, so they compare only between sites with like neighbours, and to about 0.03 electron. In our tests such counts followed large changes of a gradient, but not always those of about 10%.", "The remaining notes are on the crystal's structure and ground state.", "Without a U, the gap in r²SCAN of a compound with moments on an open d shell can be several times too narrow."]}, "run_times": {"this_property": ["r²SCAN single point with electric field gradients (24 atoms, 120 k-points, spin-polarised): 34 s on 16 vCPUs (Intel Xeon).", "r²SCAN single point (24 atoms, 120 k-points, spin-polarised): 46 s on 16 vCPUs (Intel Xeon).", "Together these used 21 vCPU-minutes."]}}